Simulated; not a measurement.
{"formula": "Sc2TiIn", "space_group": "Cmcm", "property": "magnetic ground state among collinear orders", "method": {"name": "r²SCAN", "program": "dft", "known_error": "On metals with no moment on V to Ni or in an f shell in our tests, it told rightly whether a magnet has a net moment or is an antiferromagnet in 4 of 7, gave moments to 7 of 18 that have no magnetic order, and made weak magnets' moments several times too large. Its competing phases and elements may have used any of our builds. Put on one zero, their energies agreed within 0.13 meV per atom in nine of ten, but about one magnetic run in fifty ended in another state."}, "notes": ["The moments are spins alone, and a site's is that within a sphere whose radius is about 0.4 of its atom's shortest bond.", "r²SCAN can give a metal moments that are too large, or that the real one lacks, and can choose the wrong order."], "caution": "Some of these results are doubtful; see the notes after them.", "values": {"magnetic_order": "antiferromagnetic", "kind_of_order_is_decided_in_this_method": true, "net_moment_μB_per_formula_unit": 0.0, "site_moments_μB": {"Sc": [0.17, -0.17], "Ti": [1.74, -1.74], "In": [0.08, -0.08]}, "list_of_orders": [{"order": "the ground state's order (spins opposed in all of the Ti–Ti pairs at 3.98 Å, none at 4.67 Å and all at 6.20 Å)", "energy_meV_per_magnetic_atom": -16.4}, {"order": "parallel spins", "energy_meV_per_magnetic_atom": 0}, {"order": "spins opposed in all of the Ti–Ti pairs at 3.98 Å, half at 4.67 Å and half at 6.20 Å", "energy_meV_per_magnetic_atom": 22}, {"order": "spins opposed in half of the Ti–Ti pairs at 3.98 Å, half at 4.67 Å and none at 6.20 Å", "energy_meV_per_magnetic_atom": 25}]}, "structure": {"cell": {"a": 6.617, "b": 10.444, "c": 5.049}, "sites": [["Sc", "8g", 0.2528, 0.1008, 0.25], ["Ti", "4c", 0, 0.8603, 0.25], ["In", "4c", 0, 0.3386, 0.25]], "relaxed_in": "r²SCAN", "starting_structure": "a calculated one from the Open Quantum Materials Database"}, "ground_state": {"method": "r²SCAN", "program": "dft", "energy_above_hull_meV_per_atom": 24}, "notes_on_the_results": {"notes": ["By their coarse meshes of k-points, the list's energies can be several meV off.", "Spins are opposed in all of the Ti–Ti pairs at 3.86 Å and in none at 4.76 Å. The spins form alternating (120) layers, 2.0 Å apart.", "This is the lowest state found from 11 collinear starts. The list's distances and energies, per Ti, are from rougher runs with fewer k-points, on the structure relaxed from parallel spins. With the two compared states relaxed and with the full k-points, this state lies 24 meV per Ti below parallel spins. The list leaves out further states, from +44 up."]}}